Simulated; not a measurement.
{"formula": "RbLa2AgS4", "space_group": "Cmcm", "property": "refractive index and optical absorption", "method": {"name": "r²SCAN+rVV10 by independent particles, moved to HSE06's gap, without excitons, local fields, phonons or spin–orbit coupling", "program": "dft", "known_error": "In our tests on 54 crystals with direct gaps over 1.2 eV, it missed the refractive index measured below the gap by 3% on average, while Abbe numbers were about a quarter too high, and absorption near the edge was often only half the measured."}, "notes": ["r²SCAN+rVV10 misplaces the f levels of La, so the transitions from or to them are unreliable.", "The onsets share the error of HSE06's gap. In our tests on 80 compounds of Cu or Ag, HSE06 missed the measured gap by 0.35 eV on average, and was usually too narrow.", "Coordinates of k are in the reciprocal axes of the conventional cell.", "The remaining notes are on the crystal's structure and ground state.", "r²SCAN+rVV10 puts Cu's and Ag's filled d levels too high, so such a compound's gap is typically 0.6 to 1.1 eV too narrow, and can close."], "caution": "Some of these results are doubtful; see the notes after them.", "values": {"refractive_index_at_long_wavelengths": 2.32, "electronic_permittivity": 5.38, "refractive_index_at_589_nm": 2.46, "refractive_index_at_589_nm_by_polarisation": {"along a": 2.48, "along b": 2.4, "along c": 2.5}, "birefringence_at_long_wavelengths": 0.077, "birefringence_at_589_nm": 0.096, "abbe_number": null, "onset_of_direct_absorption_at_1_per_μm_eV": 3.36, "onset_above_band_gap_eV": 0.98, "onset_of_direct_absorption_at_10_per_μm_eV": 3.62, "direct_absorption_at_589_nm_per_μm": 0, "efficiency_of_an_ideal_solar_cell_0.5_μm_thick_by_direct_absorption_percent": 6.6}, "structure": {"cell": {"a": 4.242, "b": 14.152, "c": 14.507}, "sites": [["Rb", "4c", 0, 0.1127, 0.25], ["Ag", "4c", 0, 0.8388, 0.25], ["La", "8f", 0, 0.3675, 0.0634], ["S", "4a", 0, 0, 0], ["S", "4c", 0, 0.4373, 0.25], ["S", "8f", 0, 0.2626, 0.6063]], "relaxed_in": "r²SCAN+rVV10", "starting_structure": "a calculated one from the Alexandria database"}, "ground_state": {"method": "r²SCAN+rVV10", "program": "dft", "energy_above_hull_meV_per_atom": 3, "magnetic_order": "none"}, "notes_on_the_results": {"notes": ["Every transition is moved up by 0.58 eV, which makes the least direct gap 2.46 eV, as in HSE06. The band gap in HSE06 is 2.38 eV, and without phonons nothing is absorbed between the two.", "The transition across r²SCAN+rVV10's least direct gap, at the zone-boundary point k = (0, 1, 0), is forbidden or nearly so: its Kane energy 2|p|²/m is under 0.01 eV. The first transition at that point whose mean Kane energy is 1 eV or more lies 1.21 eV higher.", "Direct absorption that is under 1 per μm, but can still matter in a thick piece, begins at the least direct gap of 2.46 eV.", "Some polarisation reaches 1 per μm at 2.66 eV, but from 2.99 to 3.34 eV none does, and only at 3.54 eV do they all. By axis, it is first reached at 3.54 eV along a, 2.84 eV along b and 2.66 eV along c. In between, the strongest absorption falls back to 0.86 per μm, at 3.30 eV.", "Up to 9 eV, the mean ε₂, smoothed by 0.1 eV, has peaks of 7.2 at 4.6 eV and 6.4 at 6.9 eV.", "The mean index rises by 0.1402 from 656 to 486 nm, for an Abbe number of 10.4, which doesn't count, since the crystal absorbs at or near those wavelengths.", "Sunlight (AM1.5G) offers 7.8 mA/cm² above the band gap of 2.38 eV, of which a film 500 nm thick on a mirror, with no reflection at its front, absorbs 3.5 by direct transitions. With only the radiative loss of a perfect absorber with that gap, a film's efficiency would be 6.6%.", "A weaker band lies below the main absorption, and the onset at 1 per μm may be either's."]}, "run_times": {"this_property": ["HSE06 single point with band energies (16 atoms, 24 k-points, bands at 2 k-points): 26 s on 16 vCPUs (AMD EPYC).", "r²SCAN+rVV10 single point with independent-particle optics (16 atoms, 48 k-points, 24-point k-mesh for the optics, 200 bands, k·p interpolation between the k-points): 3.0 min on 4 vCPUs (AMD EPYC).", "r²SCAN+rVV10 single point with independent-particle optics (16 atoms, 48 k-points, 1 k-point for the optics, 77 empty bands): 51 s on 4 vCPUs (AMD EPYC).", "Together these used 23 vCPU-minutes."]}}